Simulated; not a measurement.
{"formula": "TiPt", "space_group": "Pm-3m", "property": "surface energy and work function", "of": {"face": "(1 0 0)", "termination": "half a plane of Pt, with Ti at 1.58 Å beneath it as cut"}, "method": {"name": "r²SCAN on a slab", "program": "dft", "known_error": "In our r²SCAN tests, work functions were 0.2 eV too low on average and up to 0.7 (37 faces of 16 crystals), and five elements' mean surface energies within 21% of measurement; compounds' are untested."}, "notes": ["The surface stress is rough: in our test on one face of a metal, it went from 0.8 to 1.9 N/m with the mesh and the thickness.", "The cut leaves half of one plane on each side, and a face that ends in a whole plane can have very different values.", "The cut breaks 40.0 Ti–Pt (2.74 Å), 30.0 Pt–Pt (3.16 Å) and 10.0 Ti–Ti (3.16 Å) bonds per nm², for the two new faces together.", "The slab is bare and stoichiometric. A learned potential (PET-OMat) chose its cut and starting positions, from which r²SCAN relaxed it, with its middle held. A reconstruction may have been missed, and no other thickness was tried.", "The values leave out spin–orbit coupling.", "The remaining notes are on the crystal's structure and ground state.", "A real form can lie above another if it is made at high pressure or temperature. DFT can also misrank two forms, as r²SCAN puts rutile above anatase, and hcp Co above bcc."], "caution": "Some of these results are doubtful; see the notes after them.", "structure": {"cell": {"a": 3.161}, "sites": [["Ti", "1a", 0, 0, 0], ["Pt", "1b", 0.5, 0.5, 0.5]], "relaxed_in": "r²SCAN", "starting_structure": "a calculated one from the Materials Project", "slab": {"atoms": 20, "thickness_A": 15.8, "surface_cell": {"a": 4.47, "b": 4.47, "gamma": 90.0}}}, "values": {"surface_energy_J_per_m2": 1.5, "work_function_eV": 4.72, "tensile_surface_stress_averaged_over_directions_N_per_m": 3.9, "outer_atoms_move_out_from_slab_middle_A": {"Pt": -0.15}}, "ground_state": {"method": "r²SCAN", "program": "dft", "energy_above_hull_meV_per_atom": 172, "magnetic_order": "none"}, "notes_on_the_results": {"notes": ["Relaxed in a learned potential, the crystal itself gains a little by distorting, which may have lowered this surface energy by up to 0.12 J/m².", "The remaining notes are on the crystal's structure and ground state.", "The crystal lies 172 meV per atom above another structure of this formula, one built by analogy in space group P2_1/m."]}, "run_times": {"this_property": ["The learned potential PET-OMat, first guess at the structure, which DFT may not use (2 atoms): 9 s on 4 vCPUs (Intel Xeon).", "The learned potential PET-OMat, screening and relaxations of candidate slabs, 3 runs (at most 112 atoms): from 48 s (1 face) to 1.7 min (7 faces) on 16 vCPUs (AMD EPYC), summing to 3.3 min.", "r²SCAN relaxation in a fixed cell, 2 runs (cell with vacuum): 13 s (20 atoms, 81 k-points, 5 steps) and 42 s (30 atoms, 48 k-points, 7 steps) on 16 vCPUs (AMD EPYC).", "r²SCAN single point, 2 runs (cell with vacuum): 13 s (20 atoms, 169 k-points) and 39 s (30 atoms, 108 k-points) on 16 vCPUs (AMD EPYC).", "r²SCAN single point, 2 runs: 9 s (4 atoms, 3,549 k-points) and 19 s (2 atoms, 7,020 k-points) on 4 vCPUs (AMD EPYC).", "Together these used 84 vCPU-minutes.", "These runs were for 2 cuts of its faces together."]}}